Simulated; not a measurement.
{"formula": "C10H11AuIN3", "space_group": "P-1", "property": "Bader charges", "method": {"name": "r²SCAN+rVV10, with Bader's analysis of the density", "program": "our DFT code", "known_error": "In our tests on over 100 crystals, our DFT code's and VASP's mean charges of an element differed by 0.01 e in the median, and by about 0.3 e at most, in perchlorates, where our DFT code's match a calculation with all the electrons."}, "notes": ["Sites are numbered by element in the order of the structure's list, and are given only where an element's atoms differ by 0.05 e or more.", "A Bader charge is not an oxidation state: in a salt it's usually smaller, and in an alloy it also counts how the atoms share the space.", "Our own script averages the atoms' charges, and gives any maximum of the density on a bond between two like atoms of a non-metal or metalloid to those atoms.", "The values leave out spin–orbit coupling.", "The remaining notes are on the crystal's structure and ground state.", "In our tests on compounds of Rh, Ir, Pd, Pt or Au with oxygen or a halogen, the gap in r²SCAN+rVV10 was typically 30 to 50% narrower than HSE06's, which may itself be too wide.", "With spin–orbit coupling a gap in r²SCAN+rVV10 is usually too narrow, so it needn't be nearer the real one than the gap without."], "values": {"mean_charges_e": {"Au": 0.09, "C": 0.25, "N": -0.99, "H": 0.07, "I": -0.34}, "charges_of_unlike_sites_e": {"Au1": 0.2, "Au2": -0.02, "C1": -0.05, "C2": -0.04, "C3": 0.34, "C4": 0.95, "C5": -0.02, "C6": -0.05, "C7": -0.04, "C8": 0.33, "C9": -0.05, "C10": 1.08, "N1": -0.91, "N2": -1.32, "N3": -0.74, "H1": 0.07, "H2": 0.08, "H3": 0.06, "H4": 0.08, "H5": 0.08, "H6": 0.04, "H7": 0.04, "H8": 0.04, "H9": 0.16, "H10": 0.07, "H11": 0.03}, "mean_basin_volumes_Å3": {"Au": 29.0, "C": 10.0, "N": 12.6, "H": 6.5, "I": 46.4}}, "structure": {"cell": {"a": 6.399, "b": 8.626, "c": 11.606, "alpha": 68.6, "beta": 86.08, "gamma": 73.08}, "sites": [["Au", "1a", 0, 0, 0], ["Au", "1d", 0.5, 0, 0], ["C", "2i", 0.0368, 0.28, 0.514], ["C", "2i", 0.0922, 0.1452, 0.361], ["C", "2i", 0.1024, 0.5811, 0.2149], ["C", "2i", 0.1231, 0.7595, 0.993], ["C", "2i", 0.1313, 0.7918, 0.6703], ["C", "2i", 0.1751, 0.1796, 0.4536], ["C", "2i", 0.1857, 0.6563, 0.5172], ["C", "2i", 0.2214, 0.8307, 0.7697], ["C", "2i", 0.2695, 0.6937, 0.6082], ["C", "2i", 0.2671, 0.5345, 0.9355], ["N", "2i", 0.1518, 0.6071, 0.0871], ["N", "2i", 0.1983, 0.7115, 0.8949], ["N", "2i", 0.2403, 0.466, 0.0538], ["H", "2i", -0.0221, 0.513, 0.2432], ["H", "2i", 0.0442, 0.7082, 0.2228], ["H", "2i", 0.1038, 0.3073, 0.5854], ["H", "2i", 0.1354, 0.961, 0.7678], ["H", "2i", 0.2, 0.0675, 0.3135], ["H", "2i", 0.2505, 0.505, 0.2728], ["H", "2i", 0.2943, 0.5785, 0.4702], ["H", "2i", 0.3484, 0.1283, 0.4794], ["H", "2i", 0.3362, 0.4602, 0.8773], ["H", "2i", 0.395, 0.8221, 0.7587], ["H", "2i", 0.4437, 0.6463, 0.6311], ["I", "2i", 0.4923, 0.1858, 0.7682]], "relaxed_in": "r²SCAN+rVV10", "starting_structure": "a measured one from the Crystallography Open Database"}, "ground_state": {"method": "r²SCAN+rVV10", "program": "our DFT code", "energy_above_hull_meV_per_atom": 226, "magnetic_order": "none"}, "notes_on_the_results": {"notes": ["The remaining notes are on the crystal's structure and ground state.", "Its volume ends 6% smaller than in the measured structure from which it began. The calculation leaves out thermal and zero-point expansion."]}, "run_times": {"this_property": ["Our DFT code, r²SCAN+rVV10 single point with Bader charges (52 atoms, 72 k-points): 33 s on 16 vCPUs (AMD EPYC)."]}}